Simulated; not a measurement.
{"formula": "SeS2", "space_group": "P1", "property": "infrared spectrum", "method": {"name": "r²SCAN+rVV10, from the harmonic vibrations at Γ and the Born charges, with the response to a field in r²SCAN", "program": "dft", "known_error": "In our tests of r²SCAN on 200 measured infrared and Raman lines of 41 crystals, half of the frequencies were within 1.6% and nine in ten within 7%, soft ones worst, but no intensity was compared with a measurement."}, "notes": ["By symmetry, the optical modes are 15A, seen in both Raman and infrared spectra.", "Only a few kinds of bond are examined in naming a mode's motion, so it may also stretch others.", "The lines are at their harmonic, transverse frequencies. Stability away from Γ wasn't calculated. Intensities are areas, averaged over directions and for a mole of the formula as it's written. A relative one has the largest as 100. Only the main shares of the kinetic energy are given.", "The remaining notes are on the crystal's structure and ground state.", "The gap in r²SCAN+rVV10 is typically 20 to 30% too narrow, by our tests."], "structure": {"cell": {"a": 4.532, "b": 6.285, "c": 6.257, "alpha": 78.89, "beta": 88.56, "gamma": 69.65}, "sites": [["Se", "1a", 0, 0, 0], ["Se", "1a", 0.0176, 0.0066, 0.3744], ["S", "1a", 0.1636, 0.3077, 0.3815], ["S", "1a", 0.5703, 0.2996, 0.8747], ["S", "1a", 0.7155, 0.5695, 0.7451], ["S", "1a", 0.752, 0.5701, 0.4123]], "relaxed_in": "r²SCAN+rVV10", "starting_structure": "a calculated one from the Alexandria database"}, "values": {"infrared_active_lines": 15, "strongest_line_cm-1": 207, "its_intensity_km_per_mol": 8.22, "total_intensity_km_per_mol": 37.7, "highest_polar_longitudinal_frequency_cm-1": 461, "lines": [{"frequency_cm-1": 33, "symmetry": "A", "relative_intensity": 0, "raman_active": true, "kinetic_energy": "S 63%, Se 37%"}, {"frequency_cm-1": 64, "symmetry": "A", "relative_intensity": 6, "raman_active": true, "kinetic_energy": "Se 74%, S 26%"}, {"frequency_cm-1": 80, "symmetry": "A", "relative_intensity": 7, "raman_active": true, "kinetic_energy": "S 57%, Se 43%"}, {"frequency_cm-1": 98, "symmetry": "A", "relative_intensity": 29, "raman_active": true, "kinetic_energy": "S 88%"}, {"frequency_cm-1": 112, "symmetry": "A", "relative_intensity": 6, "raman_active": true, "kinetic_energy": "S 62%, Se 38%"}, {"frequency_cm-1": 171, "symmetry": "A", "relative_intensity": 25, "raman_active": true, "kinetic_energy": "S 58%, Se 42%"}, {"frequency_cm-1": 181, "symmetry": "A", "relative_intensity": 10, "raman_active": true, "kinetic_energy": "S 65%, Se 35%"}, {"frequency_cm-1": 207, "symmetry": "A", "relative_intensity": 100, "raman_active": true, "kinetic_energy": "S 80%, Se 20%"}, {"frequency_cm-1": 250, "symmetry": "A", "relative_intensity": 6, "raman_active": true, "kinetic_energy": "Se 67%, S 33%"}, {"frequency_cm-1": 261, "symmetry": "A", "relative_intensity": 48, "raman_active": true, "kinetic_energy": "S 83%, Se 17%"}, {"frequency_cm-1": 347, "symmetry": "A", "relative_intensity": 62, "raman_active": true, "kinetic_energy": "S 78%, Se 22%"}, {"frequency_cm-1": 349, "symmetry": "A", "relative_intensity": 68, "raman_active": true, "kinetic_energy": "S 77%, Se 23%"}, {"frequency_cm-1": 399, "symmetry": "A", "relative_intensity": 9, "raman_active": true, "kinetic_energy": "S 96%", "motion": "stretches S–S"}, {"frequency_cm-1": 454, "symmetry": "A", "relative_intensity": 46, "raman_active": true, "kinetic_energy": "S 99%", "motion": "stretches S–S"}, {"frequency_cm-1": 461, "symmetry": "A", "relative_intensity": 34, "raman_active": true, "kinetic_energy": "S 99%", "motion": "stretches S–S"}]}, "ground_state": {"method": "r²SCAN+rVV10", "program": "dft", "energy_above_hull_meV_per_atom": 45, "magnetic_order": "none"}, "notes_on_the_results": {"notes": ["The Born charges, as means over directions and each element's atoms, are 0.07 for Se and −0.04 for S. A line's dipole needn't follow from the mean Born charges, since their principal values run from −0.44 to 0.97 for Se and from −0.69 to 0.52 for S."]}, "run_times": {"this_property": ["r²SCAN+rVV10 finite-difference Γ-point phonons with their ground state (6 atoms, 96 k-points): 47 s on 16 vCPUs (AMD EPYC).", "r²SCAN DFPT permittivity and Born charges with their ground state (6 atoms, 96 k-points, further k-points of its own for the field's response): 19 s on 16 vCPUs (AMD EPYC).", "Together these used 18 vCPU-minutes."]}}